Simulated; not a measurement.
{"formula": "SnNbS2", "space_group": "P6_3/mmc", "property": "Mössbauer parameters", "of": {"nucleus": "119Sn"}, "method": {"name": "r²SCAN", "program": "dft", "known_error": "In our tests its isomer shifts missed 27 measured ones by 0.12 mm/s on average, and its splittings were typically a quarter off, and too large for tin(II)."}, "notes": ["The parameters are for atoms at rest. The splitting has the sign of eQVzz, for the excited nucleus's tabulated quadrupole moment Q of −132 mb (Stone, IAEA, INDC(NDS)-0833, 2021).", "The isomer shift is against CaSnO₃ or SnO₂, from the density at the nucleus by a straight line that is fitted to measured shifts. How well it ranks similar crystals hasn't been tested.", "Spin–orbit coupling is left out, which can move the gradients at and beside Sn. In our tests it moved some heavy elements' by next to nothing, and Bi's in Bi₂Se₃ by over half."], "values": {"sites": {"Sn": {"isomer_shift_mm_per_s": 3.08, "quadrupole_splitting_mm_per_s": -1.18, "Vzz_1e21_V_per_m2": 14.2, "asymmetry": 0, "Vzz_axis": "along c (towards a neighbouring S)"}}}, "structure": {"cell": {"a": 3.346, "c": 17.472}, "sites": [["Sn", "2a", 0, 0, 0], ["Nb", "2c", "1/3", "2/3", 0.25], ["S", "4e", 0, 0, 0.1612]], "relaxed_in": "r²SCAN", "starting_structure": "a measured one from the Crystallography Open Database"}, "ground_state": {"method": "r²SCAN", "program": "dft", "energy_above_hull_meV_per_atom": 0, "magnetic_order": "none"}, "notes_on_the_results": {"notes": ["By Löwdin's projections, Sn's valence shell holds 1.71 s and 2.08 p electrons, of which the p orbital along the axis of Vzz holds 0.56 electrons, and the two across it 0.76 each on average. These counts move charge from anions to cations, so they compare only between sites with like neighbours, and to about 0.03 electron. They can explain a change of tens of percent in a gradient, but no smaller one. In a few test crystals an s electron was worth about +3.6 mm/s of shift, and a p electron −0.4."]}, "run_times": {"this_property": ["r²SCAN single point with electric field gradients (8 atoms, 2,880 k-points): 14 s on 16 vCPUs (Intel Xeon).", "r²SCAN single point with electric field gradients (8 atoms, 1,444 k-points): 7 s on 4 vCPUs (AMD EPYC).", "r²SCAN single point (8 atoms, 675 k-points): 6 s on 4 vCPUs (AMD EPYC).", "Together these used 4.6 vCPU-minutes."]}}